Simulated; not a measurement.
{"formula": "Pd2Ge", "space_group": "I4/mmm", "property": "optical response and colour of a metal", "method": {"name": "r²SCAN", "program": "dft", "known_error": "In our tests on 21 metals, its reflectance near 633 nm missed the measured one by 4 percentage points in the median, but by 19 to 28 in copper, TiN and AuAl₂, and in an earlier test by 38 in VN."}, "notes": ["The spectrum is that of independent particles, without local fields or spin–orbit coupling. The free electrons' damping isn't calculated, but taken as 0.1 eV. The transitions between bands are smeared by 0.1 eV, and their lifetimes, which would smooth peaks and dips, are left out.", "A reflectance is a flat surface's at normal incidence, and the colour is that of its mirror reflection in daylight. They and ε are means over polarisations. The film is free-standing and has that mean ε, and the sunlight is AM1.5G. The sphere is far smaller than the wavelength, and a value for a range is a mean over photon energy. The dip is the lowest clear local minimum from 390 to 750 nm, and its place is only rough.", "The lowest plasmon is taken as the first energy at which ε₁ rises through zero with an ε₂ under 2, or under 5 if that zero is sharp. The strongest peak of energy loss can lie far higher. Over 8 eV ε₁ often grazes zero, so the plasmon can be many eV wide, and another zero could have counted. Its energy hasn't been tested against measurement."], "values": {"unscreened_plasma_energy_of_free_electrons_eV": 6.77, "least_unscreened_plasma_energy_over_polarisations_eV": 5.67, "polarisation_of_plasmon_and_onset": "along c", "lowest_plasmon_eV": 12.73, "interband_onset_eV": null, "reflectance_percent": {"450 nm": 43, "550 nm": 58, "633 nm": 63, "650 nm": 64}, "permittivity_at_633_nm": {"ε1": -6.2, "ε2": 13}, "dip_in_reflectance": {"wavelength_nm": 400, "reflectance_percent": 40}, "interband_ε2": {"0.5 eV": 29, "0.75 eV": 17, "1 eV": 19, "1.25 eV": 17, "1.5 eV": 14, "2 eV": 12, "3 eV": 9.1, "5 eV": 5.9}, "plasmonic_quality_−ε1/ε2_at_633_nm": 0.49, "colour_CIELAB": {"L*": 81, "a*": -1, "b*": 13, "C*": 13}, "sunlight_absorbed_by_an_opaque_piece_percent": 34, "daylight_through_a_10_nm_film_percent": 36, "width_of_hyperbolic_range_eV": 0.0, "absorption_of_a_small_sphere_in_water_um2_per_um3": {"400 to 700 nm": 25, "700 to 1350 nm": 4.8}, "mean_interband_ε2_from_800_to_2500_nm": 18}, "structure": {"cell": {"a": 3.997, "c": 6.173}, "sites": [["Pd", "4d", 0, 0.5, 0.25], ["Ge", "2a", 0, 0, 0]], "relaxed_in": "r²SCAN", "starting_structure": "a calculated one from the Alexandria database"}, "ground_state": {"method": "r²SCAN", "program": "dft", "energy_above_hull_meV_per_atom": 79, "magnetic_order": "none"}, "notes_on_the_results": {"notes": ["The free electrons' plasma energy is 6.77 eV (5.7 across c and 8.6 along c). The plasmon is given for light polarised along c, where the crystal conducts best. That polarisation's ε₁ first rises through zero at 3.11 eV, but with an ε₂ of 5.8 that is too damped to count as a plasmon. The lowest zero that is sharp, or has little loss, is the plasmon at 12.73 eV.", "Up to 8 eV, the mean ε₂ of the transitions between bands has a local peak of 11 at 3.4 eV. For light polarised along c, the ε₂ of the transitions between bands is already over 1 at 0.3 eV, the lowest energy that is looked at, so no onset is given. A clear window, in which it stays under 1 just above the plasmon, is looked for only where the plasmon lies under 5 eV.", "At 633 nm, by axis, ε is −3.4 + 16i across c and −12 + 6.0i along c. Depending on the polarisation, it reflects 54% across c and 79% along c, a contrast of 24 points by the unrounded values.", "Between 0.5 and 5 eV, a small sphere of it in water absorbs with its most prominent peak at 2.67 eV, where its cross-section for each volume is 35 μm² per μm³ and ε is −3.5 + 5.4i for the polarisation that absorbs most. By 5 eV that cross-section has risen further, to 66. The sphere's plasmon needs ε₁ near −3.5 and a small ε₂.", "From 4.58 eV to 5.47 eV, ε₁ is negative for one polarisation and positive for another, and that is the widest of several such stretches. But to count as hyperbolic it has to be larger in size than ε₂ in both, and no such range is 0.05 eV wide. Within that stretch it comes nearest at 4.85 eV, where ε is −0.82 + 5.9i across c and 0.79 + 5.7i along c.", "The remaining notes are on the crystal's structure and ground state.", "The crystal lies 79 meV per atom above another structure of this formula, one from the Materials Project in space group P-62m."]}, "run_times": {"this_property": ["r²SCAN single point with independent-particle optics (3 atoms, 11×11×11 k-mesh, 53 bands, k·p interpolation between the k-points): 29 s on 4 vCPUs (AMD EPYC)."]}}